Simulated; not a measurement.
{"formula": "LaMnCo2", "space_group": "R-3m", "property": "optical response and colour of a metal", "method": {"name": "r²SCAN", "program": "dft", "known_error": "In our tests on 21 metals, its reflectance near 633 nm missed the measured one by 4 percentage points in the median, but by 19 to 28 in copper, TiN and AuAl₂, and in an earlier test by 38 in VN."}, "notes": ["The spectrum is that of independent particles, without local fields or spin–orbit coupling. The free electrons' damping isn't calculated, but taken as 0.1 eV. The transitions between bands are smeared by 0.1 eV, and their lifetimes, which would smooth peaks and dips, are left out.", "A reflectance is a flat surface's at normal incidence, and the colour is that of its mirror reflection in daylight. They and ε are means over polarisations. The film is free-standing and has that mean ε, and the sunlight is AM1.5G. The sphere is far smaller than the wavelength, and a value for a range is a mean over photon energy. The dip is the lowest clear local minimum from 390 to 750 nm, and its place is only rough.", "These are the figures of the magnetic order that is given, and can change much with that order. The plasma energy and colour can be far off if the moments are false. r²SCAN misplaces the f levels of La, so the transitions from or to them are unreliable.", "The lowest plasmon is taken as the first energy at which ε₁ rises through zero with an ε₂ under 2, or under 5 if that zero is sharp. The strongest peak of energy loss can lie far higher. Over 8 eV ε₁ often grazes zero, so the plasmon can be many eV wide, and another zero could have counted. Its energy hasn't been tested against measurement.", "The remaining notes are on the crystal's structure and ground state.", "r²SCAN puts the magnetic metals Cr, Fe and Co too low in energy beside many of their compounds, so one that has been made can seem unstable, most of all where that element is among its competing phases.", "r²SCAN can give a metal moments that are too large, or that the real one lacks, and can choose the wrong order."], "values": {"unscreened_plasma_energy_of_free_electrons_eV": 2.91, "least_unscreened_plasma_energy_over_polarisations_eV": 1.45, "polarisation_of_plasmon_and_onset": "across c", "lowest_plasmon_eV": 9.02, "interband_onset_eV": null, "reflectance_percent": {"450 nm": 49, "550 nm": 56, "633 nm": 58, "650 nm": 59}, "permittivity_at_633_nm": {"ε1": -3.1, "ε2": 18}, "dip_in_reflectance": {"wavelength_nm": 410, "reflectance_percent": 43}, "interband_ε2": {"0.5 eV": 65, "0.75 eV": 31, "1 eV": 28, "1.25 eV": 26, "1.5 eV": 28, "2 eV": 18, "3 eV": 11, "5 eV": 5.1}, "plasmonic_quality_−ε1/ε2_at_633_nm": 0.17, "colour_CIELAB": {"L*": 80, "a*": -1, "b*": 8, "C*": 8}, "sunlight_absorbed_by_an_opaque_piece_percent": 42, "daylight_through_a_10_nm_film_percent": 27, "width_of_hyperbolic_range_eV": 0.0, "absorption_of_a_small_sphere_in_water_um2_per_um3": {"400 to 700 nm": 19, "700 to 1350 nm": 4.9}, "mean_interband_ε2_from_800_to_2500_nm": 32}, "structure": {"cell": {"a": 4.254, "c": 15.083}, "sites": [["La", "3a", 0, 0, 0], ["Mn", "3b", 0, 0, 0.5], ["Co", "6c", 0, 0, 0.1818]], "relaxed_in": "r²SCAN", "starting_structure": "a calculated one from the Alexandria database"}, "ground_state": {"method": "r²SCAN", "program": "dft", "energy_above_hull_meV_per_atom": 219, "magnetic_order": "antiferromagnetic"}, "notes_on_the_results": {"notes": ["The free electrons' plasma energy is 2.91 eV (3.4 across c and 1.5 along c). The plasmon is given for light polarised across c, where the crystal conducts best. That polarisation's ε₁ first rises through zero at 3.03 eV, but with an ε₂ of 10 that is too damped to count as a plasmon. The lowest zero that is sharp, or has little loss, is the plasmon at 9.02 eV.", "For light polarised across c, the ε₂ of the transitions between bands is already over 1 at 0.3 eV, the lowest energy that is looked at, so no onset is given. A clear window, in which it stays under 1 just above the plasmon, is looked for only where the plasmon lies under 5 eV.", "At 633 nm, by axis, ε is −8.7 + 18i across c and 8.0 + 19i along c. Depending on the polarisation, it reflects 63% across c and 49% along c, a contrast of 14 points.", "Between 0.5 and 5 eV, a small sphere of it in water absorbs with its most prominent peak at 2.88 eV, where its cross-section for each volume is 29 μm² per μm³ and ε is −1.9 + 9.0i for the polarisation that absorbs most. By 5 eV that cross-section has risen further, to 105. The sphere's plasmon needs ε₁ near −3.5 and a small ε₂.", "From 0.3 eV, the lowest energy that is looked at, to 3.02 eV, ε₁ is negative for one polarisation and positive for another, and that is the widest of several such stretches. But to count as hyperbolic it has to be larger in size than ε₂ in both, and no such range is 0.05 eV wide. Within that stretch it comes nearest at 0.75 eV, where ε is −25 + 37i across c and 18 + 27i along c."]}, "run_times": {"this_property": ["r²SCAN single point with independent-particle optics (8 atoms, 1,728 k-points, 161 bands, k·p interpolation between the k-points, spin-polarised): 2.8 min on 16 vCPUs (Intel Xeon)."]}}